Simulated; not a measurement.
{"formula": "RaCeAs2", "space_group": "R-3m", "property": "refractive index and optical absorption", "method": {"name": "r²SCAN+rVV10 by independent particles, moved to HSE06's gap, without excitons, local fields, phonons or spin–orbit coupling", "program": "dft", "known_error": "In our tests on 54 crystals with direct gaps over 1.2 eV, it missed the refractive index measured below the gap by 3% on average, while Abbe numbers were about a quarter too high, and absorption near the edge was often only half the measured."}, "notes": ["r²SCAN+rVV10 misplaces the f levels of Ce, so the transitions from or to them are unreliable.", "The onsets share the error of HSE06's gap. In our three tests on gaps that end in an empty f level, HSE06 without spin–orbit coupling lay 0 to 1.1 eV above the measured optical gap.", "The remaining notes are on the crystal's structure and ground state.", "Nearly all the compounds of Ra from which the hull is built are copies of like elements' compounds, so a missing competing phase is likelier than usual.", "r²SCAN leaves the 4f electron of trivalent Ce at the Fermi level, which can make an insulator a metal. A partly filled 4f shell has several states in r²SCAN, and a calculation can end in one that is up to 0.1 eV per atom above the lowest."], "caution": "Some of these results are doubtful; see the notes after them.", "values": {"refractive_index_at_long_wavelengths": 3.57, "electronic_permittivity": 12.8, "refractive_index_at_589_nm": 3.1, "refractive_index_at_589_nm_by_polarisation": {"across c": 3.05, "along c": 3.26}, "birefringence_at_long_wavelengths": 0.318, "birefringence_at_589_nm": 0.209, "abbe_number": null, "onset_of_direct_absorption_at_1_per_μm_eV": 1.2, "onset_above_band_gap_eV": 0.22, "onset_of_direct_absorption_at_10_per_μm_eV": 1.37, "direct_absorption_at_589_nm_per_μm": 54, "efficiency_of_an_ideal_solar_cell_0.5_μm_thick_by_direct_absorption_percent": 25.1}, "structure": {"cell": {"a": 4.419, "c": 22.723}, "sites": [["Ra", "3a", 0, 0, 0], ["Ce", "3b", 0, 0, 0.5], ["As", "6c", 0, 0, 0.2329]], "relaxed_in": "r²SCAN+rVV10", "starting_structure": "a guess, made by putting other elements into another crystal's structure, with its cell estimated from like compounds, by learned potentials and a fit to DFT's volumes"}, "ground_state": {"method": "r²SCAN+rVV10", "program": "dft", "energy_above_hull_meV_per_atom": 49, "magnetic_order": "none"}, "notes_on_the_results": {"notes": ["Every transition is moved up by 0.42 eV, which makes the least direct gap 1.18 eV, as in HSE06. The band gap in HSE06 is 0.98 eV, and without phonons nothing is absorbed between the two.", "The transition across r²SCAN+rVV10's least direct gap, at Γ, is forbidden or nearly so: its Kane energy 2|p|²/m is under 0.01 eV. The first transition at that point whose mean Kane energy is 1 eV or more lies 1.56 eV higher.", "Up to 8 eV, the mean ε₂, smoothed by 0.1 eV, has peaks of 16 at 2.0 eV and 8.8 at 5.8 eV.", "Light of 589 nm lies above the direct gap, so the index there is the real part of a complex one, which we haven't tested and which can change fast with the wavelength. The mean index doesn't rise from 656 nm to 486, where it is 3.99 and 2.68, so it has no Abbe number.", "Sunlight (AM1.5G) offers 49.6 mA/cm² above the band gap of 0.98 eV, of which a film 500 nm thick on a mirror, with no reflection at its front, absorbs 40.0 by direct transitions. With only the radiative loss of a perfect absorber with that gap, a film's efficiency would be 25.1%.", "Spin–orbit coupling, which is left out, narrows the least direct gap by 0.10 eV, and may move the onsets by as much.", "The remaining notes are on the crystal's structure and ground state.", "At its size, the gap in r²SCAN+rVV10 is typically 20 to 40% too narrow, by our tests, and can be under half the real one.", "Its Ce comes out tetravalent, with no moment, which is doubtful in a compound without N, O, F or Cl: in our tests Ce was trivalent in all 30 such compounds that had a gap and a measured structure, though most of their formulas ask for that. So the real crystal, if it exists, may have moments on Ce, and then a narrower gap or none, whatever the method's usual error."]}, "run_times": {"this_property": ["HSE06 single point with band energies (4 atoms, 108 k-points, bands at 4 k-points): 2.3 min on 16 vCPUs (Intel Xeon).", "r²SCAN+rVV10 single point with independent-particle optics, 2 runs (4 atoms, 256 k-points): 38 s (1 k-point for the optics, 25 empty bands) and 13 min (40 empty bands, k·p interpolation between the k-points) on 4 vCPUs (Intel Xeon).", "Together these used 91 vCPU-minutes."]}}